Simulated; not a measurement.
{"material": "Ta₂Ni on Cd₂SeTe(001)", "family": "metallic compounds on III–V and II–VI semiconductors", "design": {"semiconductor": "Cd2SeTe", "face": "(001)", "contact": "Ta2Ni"}, "name": "Ta₂Ni on Cd₂SeTe(001)", "semiconductor": "Cd2SeTe", "semiconductor_face": "(001)", "contact": "Ta2Ni", "contact_structure": "relaxed from COD 1524530", "contact_space_group": "I4/mcm", "spin": "none, so any magnetic order is left out", "terminating_element": null, "segregated_element": null, "method": "Periodic cells of alternating semiconductor and contact, each with two interfaces and its own orientation of the contact, which takes the strain. The learned potential PET-MAD chose each cell's endings and arrangement. Our DFT code then relaxed all but the semiconductor's middle in r²SCAN (PAW, 480 eV). A barrier joins r²SCAN's Fermi level to the bulk's HSE06 band edges through the electrostatic potential in that middle, with spin–orbit coupling in the valence edge. It and the interface energy are means of the cell's two interfaces. The interface energy is against the bulk semiconductor and the strained contact, whose strain energy is the learned potential's, at the chemical potentials given, which are in the middle of any range that is left free, and against the pure element for any added atoms. That with no reservoir has each cell at the potentials that favour it least, of those that the two crystals allow with the difference between the two mixed elements held as given. A relaxation has settled once its forces are under 0.12 eV/Å and the next step promises under 0.03 eV, or once they are under 0.35 eV/Å and two steps have gained under 0.03 eV.", "check_against_measurements": {"summary": "This method failed its comparison with measurements on such contacts. Against 47 published barriers of cleanly laid contacts on III–V crystals, nearly all pure metals and two on an antimony-covered face, it was 0.30 eV off (root mean square), and 0.19 eV too low on average. The difference between two contacts on one crystal was 0.22 eV off, which is worse than the 0.17 eV of predicting none, though the difference between two semiconductors under one metal did beat that. These compounds, the ordered alloys and interface energies are unchecked. So these values are this method's, and aren't known to be a real contact's.", "properties": {}}, "notes": ["every interface is clean and at 0 K; the search lets the outer 3 to 4 Å of each crystal mix, which for a reactive metal can take up most or all of the contact, as that may be only 11 Å thick", "the search is short and can miss the lowest arrangement, and the barriers have no image lowering or band bending", "the k-mesh is shifted to leave out the zone's centre, so states at a band's very edge aren't sampled; a negative barrier means that the Fermi level lies in the band, and its size is rough", "VASP supplied the band edges' small steps from the k-mesh to the true extrema, and the spin–orbit shift", "the two mixed elements' chemical potentials differ as the energies of formation of CdSe and CdTe do, or as nearly as the contact allows", "Cd₂SeTe is an ordered crystal, which stands for the alloy with equal parts", "a parent compound's calculated gap is 0.2 to 0.4 eV too narrow, so this crystal's is probably narrower than the real alloy's", "the comparison with measurements above has no II–VI crystal; in a separate one, electron barriers on ZnS, ZnTe and CdTe were nearly 0.4 eV too low"], "caution": "Some of these results are doubtful; see the notes after them.", "electron_barrier_eV": 0.06, "hole_barrier_eV": 1.04, "hse06_band_gap_eV": 1.1, "interface_energy_J_per_m2": 0.61, "interface_energy_with_no_reservoir_J_per_m2": 0.97, "values_are": "means over the cells", "cells_without_a_result": 0, "barrier_standard_error_eV": 0.14, "barrier_standard_error_is": "from the difference between a cell's two interfaces", "chemical_potentials_against_the_elements_eV": {"Cd": -0.55, "Se": -0.95, "Te": -0.55, "Ta": -0.19, "Ni": -0.38}, "cells": [{"contact_face": "(001)", "contact_strains_percent": [2.9, 2.9], "area_angstrom2": 40.5, "formula": "Cd16Ni12Se10Ta24Te9", "electron_barrier_eV": -0.02, "hole_barrier_eV": 1.12, "interface_energy_J_per_m2": 0.48, "rough_electron_barriers_at_the_semiconductors_upper_and_lower_faces_from_the_field_in_its_middle_eV": [0.13, -0.17], "k_mesh": [4, 4, 1], "largest_force_eV_per_angstrom": 0.107, "relaxation_settled": true, "thickest_mixed_layer_angstrom": 0.0, "contact_atoms": 36, "contact_atoms_over_3.6_angstrom_from_the_semiconductors": 24, "structure_from_the_learned_potential": {"lattice_angstrom": [[4.5, 4.501, 0.0], [-4.5, 4.501, 0.0], [-3.606, 0.337, 40.673]], "species": ["Ni", "Ni", "Ta", "Ta", "Ta", "Ta", "Ni", "Ni", "Se", "Se", "Te", "Cd", "Cd", "Te", "Te", "Cd", "Cd", "Se", "Se", "Cd", "Cd", "Te", "Te", "Cd", "Cd", "Se", "Se", "Cd", "Cd", "Te", "Te", "Cd", "Cd", "Se", "Se", "Cd", "Cd", "Te", "Te", "Cd", "Cd", "Se", "Se", "Ta", "Ta", "Ta", "Ta", "Ni", "Ni", "Ta", "Ta", "Ta", "Ta", "Ni", "Ni", "Ta", "Ta", "Ta", "Ta", "Ni", "Ni", "Ta", "Ta", "Ta", "Ta", "Ni", "Ni", "Ta", "Ta", "Ta", "Ta"], "cartesian_positions_angstrom": [[1.372, 6.406, -17.508], [1.341, 1.907, -17.506], [2.181, 4.119, -16.466], [-3.965, 4.112, -16.452], [-0.896, 2.779, -16.42], [-0.895, 5.66, -16.388], [1.288, 1.895, -15.078], [1.381, 6.342, -15.075], [-0.917, 0.987, -14.468], [0.684, 4.129, -14.379], [-2.414, 4.172, -14.109], [-0.909, 7.068, -13.784], [-2.148, 2.251, -11.744], [-0.256, 6.751, -11.003], [0.425, 2.224, -10.999], [-0.031, 0.067, -9.265], [-0.035, 4.384, -9.274], [2.228, 4.519, -7.819], [-2.263, 4.482, -7.816], [-2.25, 6.751, -6.324], [2.25, 6.751, -6.324], [0.0, 6.751, -4.631], [0.0, 2.25, -4.631], [0.0, 0.0, -2.94], [0.0, 4.501, -2.94], [2.25, 4.501, -1.47], [-2.25, 4.501, -1.47], [-2.25, 6.751, 0.0], [2.25, 6.751, 0.0], [0.0, 6.751, 1.693], [0.0, 2.25, 1.693], [0.0, 0.0, 3.384], [0.0, 4.501, 3.384], [2.25, 4.501, 4.854], [-2.25, 4.501, 4.854], [-2.25, 6.751, 6.324], [2.25, 6.751, 6.324], [-0.0, 6.733, 8.03], [-0.0, 2.255, 8.03], [-4.495, 4.495, 9.819], [0.0, 4.498, 9.835], [2.248, 2.261, 11.232], [-2.244, 2.258, 11.232], [-3.105, 4.509, 12.506], [0.002, 5.904, 12.515], [3.108, 4.507, 12.507], [0.001, 3.121, 12.52], [2.251, 2.259, 13.589], [-2.246, 2.26, 13.589], [-1.43, 4.51, 14.799], [0.005, 7.577, 14.798], [1.436, 4.511, 14.8], [0.005, 1.438, 14.803], [2.254, 2.259, 15.985], [-2.248, 2.26, 15.985], [0.006, 3.085, 17.179], [3.08, 4.509, 17.179], [-3.074, 4.511, 17.18], [0.007, 5.931, 17.181], [-2.246, 2.259, 18.37], [2.255, 2.258, 18.37], [0.006, 7.587, 19.558], [-1.42, 4.508, 19.56], [1.428, 4.51, 19.56], [0.006, 1.43, 19.56], [2.259, 2.26, 20.758], [-2.248, 2.259, 20.759], [0.01, 3.07, 21.916], [3.089, 4.518, 21.935], [-3.09, 4.519, 21.924], [0.01, 5.928, 21.917]]}, "structure_relaxed_in_r2scan": {"lattice_angstrom": [[4.5, 4.501, 0.0], [-4.5, 4.501, 0.0], [-3.614, 0.342, 40.656]], "species": ["Ni", "Ni", "Ta", "Ta", "Ta", "Ta", "Ni", "Ni", "Se", "Se", "Te", "Cd", "Cd", "Te", "Te", "Cd", "Cd", "Se", "Se", "Cd", "Cd", "Te", "Te", "Cd", "Cd", "Se", "Se", "Cd", "Cd", "Te", "Te", "Cd", "Cd", "Se", "Se", "Cd", "Cd", "Te", "Te", "Cd", "Cd", "Se", "Se", "Ta", "Ta", "Ta", "Ta", "Ni", "Ni", "Ta", "Ta", "Ta", "Ta", "Ni", "Ni", "Ta", "Ta", "Ta", "Ta", "Ni", "Ni", "Ta", "Ta", "Ta", "Ta", "Ni", "Ni", "Ta", "Ta", "Ta", "Ta"], "cartesian_positions_angstrom": [[1.368, 6.399, -17.55], [1.358, 1.901, -17.542], [2.192, 4.138, -16.45], [-3.958, 4.13, -16.441], [-0.894, 2.762, -16.392], [-0.883, 5.645, -16.387], [1.339, 1.911, -15.13], [1.372, 6.376, -15.134], [-0.923, 0.976, -14.462], [0.662, 4.137, -14.388], [-2.431, 4.182, -14.089], [-0.898, 7.075, -13.797], [-2.144, 2.232, -11.796], [-0.238, 6.737, -10.982], [0.408, 2.222, -10.958], [-0.038, 0.051, -9.256], [-0.048, 4.382, -9.25], [2.222, 4.518, -7.792], [-2.274, 4.482, -7.785], [-2.25, 6.751, -6.324], [2.25, 6.751, -6.324], [0.0, 6.751, -4.631], [0.0, 2.25, -4.631], [0.0, 0.0, -2.94], [0.0, 4.501, -2.94], [2.25, 4.501, -1.47], [-2.25, 4.501, -1.47], [-2.25, 6.751, 0.0], [2.25, 6.751, 0.0], [0.0, 6.751, 1.693], [0.0, 2.25, 1.693], [0.0, 0.0, 3.384], [0.0, 4.501, 3.384], [2.25, 4.501, 4.854], [-2.25, 4.501, 4.854], [-2.25, 6.751, 6.324], [2.25, 6.751, 6.324], [0.0, 6.743, 8.033], [0.0, 2.262, 8.031], [-4.499, 4.504, 9.844], [0.003, 4.502, 9.868], [2.253, 2.254, 11.236], [-2.247, 2.256, 11.237], [-3.113, 4.505, 12.546], [0.003, 5.897, 12.54], [3.117, 4.504, 12.545], [0.003, 3.117, 12.542], [2.254, 2.256, 13.611], [-2.249, 2.256, 13.612], [-1.428, 4.507, 14.786], [0.002, 7.575, 14.789], [1.435, 4.507, 14.787], [0.003, 1.438, 14.782], [2.251, 2.255, 15.978], [-2.244, 2.256, 15.978], [0.004, 3.104, 17.172], [3.086, 4.51, 17.178], [-3.078, 4.509, 17.177], [0.005, 5.925, 17.179], [-2.242, 2.26, 18.362], [2.251, 2.26, 18.362], [0.005, 7.59, 19.526], [-1.408, 4.51, 19.532], [1.418, 4.509, 19.533], [0.004, 1.432, 19.53], [2.255, 2.258, 20.738], [-2.244, 2.257, 20.741], [0.006, 3.088, 21.895], [3.081, 4.503, 21.915], [-3.08, 4.507, 21.901], [0.008, 5.956, 21.903]]}}, {"contact_face": "(211)", "contact_strains_percent": [6.2, -1.1], "area_angstrom2": 81.0, "formula": "Cd32Ni24Se22Ta47Te17", "electron_barrier_eV": 0.14, "hole_barrier_eV": 0.96, "interface_energy_J_per_m2": 0.73, "rough_electron_barriers_at_the_semiconductors_upper_and_lower_faces_from_the_field_in_its_middle_eV": [0.37, -0.09], "depth_of_the_deepest_atom_whose_bonding_differs_from_the_bulks_angstrom": 4.7, "k_mesh": [4, 4, 1], "largest_force_eV_per_angstrom": 0.08, "relaxation_settled": true, "thickest_mixed_layer_angstrom": 0.9, "contact_atoms": 71, "contact_atoms_over_3.6_angstrom_from_the_semiconductors": 45, "structure_from_the_learned_potential": {"lattice_angstrom": [[-9.0, 0.0, 0.0], [-4.5, -9.002, 0.0], [-0.086, -0.91, 40.748]], "species": ["Ta", "Ta", "Ta", "Ta", "Ta", "Ta", "Ni", "Ni", "Ni", "Ni", "Ta", "Ta", "Ta", "Ta", "Ta", "Ta", "Ta", "Ta", "Ni", "Ni", "Se", "Se", "Se", "Te", "Se", "Cd", "Cd", "Cd", "Cd", "Te", "Te", "Te", "Te", "Cd", "Cd", "Cd", "Cd", "Se", "Se", "Se", "Se", "Cd", "Cd", "Cd", "Cd", "Te", "Te", "Te", "Te", "Cd", "Cd", "Cd", "Cd", "Se", "Se", "Se", "Se", "Cd", "Cd", "Cd", "Cd", "Te", "Te", "Te", "Te", "Cd", "Cd", "Cd", "Cd", "Se", "Se", "Se", "Se", "Cd", "Cd", "Cd", "Cd", "Te", "Te", "Te", "Te", "Cd", "Cd", "Cd", "Cd", "Se", "Se", "Se", "Se", "Se", "Ni", "Ni", "Ta", "Ta", "Ta", "Ta", "Ta", "Se", "Ta", "Ta", "Ni", "Ni", "Ni", "Ni", "Ta", "Ta", "Ta", "Ta", "Ta", "Ta", "Ta", "Ta", "Ni", "Ni", "Ni", "Ni", "Ta", "Ta", "Ta", "Ta", "Ta", "Ta", "Ta", "Ta", "Ni", "Ni", "Ni", "Ni", "Ta", "Ta", "Ta", "Ta", "Ta", "Ta", "Ta", "Ta", "Ni", "Ni", "Ni", "Ni", "Ta", "Ta"], "cartesian_positions_angstrom": [[-3.137, -1.063, -18.415], [-9.884, -5.547, -18.401], [-9.135, -1.026, -18.33], [-6.873, -5.514, -18.31], [-3.805, -6.898, -17.997], [-6.062, -2.412, -17.983], [-8.377, -7.653, -17.75], [-1.626, -3.136, -17.753], [-10.572, -7.312, -16.51], [-3.817, -2.822, -16.508], [-6.051, -7.908, -16.458], [-8.299, -3.417, -16.403], [-5.271, -4.917, -16.169], [-7.556, -0.448, -16.148], [-11.313, -4.914, -16.011], [-4.534, -0.453, -15.969], [-8.381, -6.142, -15.801], [-1.593, -1.617, -15.79], [-3.79, -6.92, -15.407], [-6.03, -2.546, -15.33], [-4.715, -8.848, -14.303], [-6.877, -4.496, -14.194], [-9.917, -3.572, -14.204], [-7.644, -8.098, -13.996], [-6.183, -0.685, -13.915], [-3.762, -2.943, -13.883], [-10.796, -6.679, -13.63], [-6.809, -2.387, -11.806], [-6.838, -6.709, -11.537], [-4.216, -6.744, -11.079], [-4.167, -2.399, -11.067], [-9.339, -2.194, -10.947], [-9.464, -6.645, -10.898], [-4.493, -0.029, -9.362], [-13.452, -8.979, -9.282], [-4.447, -4.609, -9.258], [-9.056, -4.337, -9.193], [-2.277, -4.499, -7.727], [-6.742, -4.505, -7.854], [-6.707, -0.021, -7.825], [-2.268, 0.023, -7.856], [-11.251, -6.751, -6.324], [-6.75, -6.751, -6.324], [-6.75, -2.25, -6.324], [-2.25, -2.25, -6.324], [-9.0, -6.751, -4.631], [-4.5, -6.751, -4.631], [-4.5, -2.25, -4.631], [-9.0, -2.25, -4.631], [-9.0, -4.501, -2.94], [-4.5, -4.501, -2.94], [-4.5, 0.0, -2.94], [0.0, 0.0, -2.94], [-2.25, -4.501, -1.47], [-6.75, -4.501, -1.47], [-6.75, 0.0, -1.47], [-2.25, 0.0, -1.47], [-11.251, -6.751, 0.0], [-6.75, -6.751, 0.0], [-6.75, -2.25, 0.0], [-2.25, -2.25, 0.0], [-9.0, -6.751, 1.693], [-4.5, -6.751, 1.693], [-4.5, -2.25, 1.693], [-9.0, -2.25, 1.693], [-9.0, -4.501, 3.384], [-4.5, -4.501, 3.384], [-4.5, 0.0, 3.384], [0.0, 0.0, 3.384], [-2.25, -4.501, 4.854], [-6.75, -4.501, 4.854], [-6.75, 0.0, 4.854], [-2.25, 0.0, 4.854], [-11.251, -6.751, 6.324], [-6.75, -6.751, 6.324], [-6.75, -2.25, 6.324], [-2.25, -2.25, 6.324], [-9.036, -6.484, 8.011], [-4.484, -6.474, 7.995], [-4.465, -1.893, 8.122], [-9.015, -2.635, 7.968], [-13.484, -9.04, 8.737], [-8.7, -8.557, 9.903], [-10.318, -4.254, 10.113], [-4.081, -2.706, 10.721], [-1.37, -0.871, 11.095], [-7.118, -1.574, 11.126], [-7.905, -5.196, 11.202], [-10.88, -7.175, 11.26], [-4.972, -5.337, 11.252], [-1.967, -2.791, 12.257], [-8.686, -7.18, 12.262], [-6.445, -3.482, 12.713], [-5.706, -0.199, 12.859], [-3.396, -4.647, 13.065], [-9.438, -4.65, 13.142], [-2.842, -0.236, 13.098], [-4.482, -8.013, 13.146], [-8.752, -1.615, 13.274], [-6.459, -6.204, 13.359], [-4.216, -2.29, 13.465], [-10.895, -6.723, 13.535], [-6.427, -1.914, 14.675], [-4.13, -6.433, 14.757], [-1.913, -2.662, 14.947], [-8.693, -7.194, 14.957], [-7.904, -4.031, 15.27], [-5.782, -8.606, 15.358], [-4.922, -4.004, 15.379], [-11.585, -8.504, 15.386], [-4.175, -0.887, 15.701], [-10.874, -5.35, 15.73], [-8.64, -1.59, 15.871], [-6.4, -6.132, 15.896], [-1.869, -1.258, 17.118], [-8.609, -5.742, 17.094], [-6.378, -1.991, 17.28], [-4.13, -6.484, 17.307], [-10.083, -7.862, 17.636], [-3.347, -3.357, 17.614], [-9.339, -3.314, 17.713], [-7.114, -7.81, 17.771], [-8.58, -0.168, 18.051], [-6.34, -4.665, 18.043], [-4.082, -0.94, 18.279], [-10.829, -5.434, 18.28], [-6.292, -0.556, 19.448], [-4.041, -5.048, 19.439], [-1.79, -1.318, 19.672], [-8.543, -5.815, 19.668], [-5.516, -7.156, 19.988], [-7.778, -2.664, 19.972], [-4.785, -2.631, 20.097], [-11.518, -7.132, 20.101], [-8.51, -8.484, 20.426], [-10.751, -3.985, 20.416], [-8.504, -0.246, 20.614], [-6.26, -4.743, 20.614], [-1.723, 0.149, 21.781], [-8.473, -4.355, 21.804], [-6.191, -0.63, 22.04], [-3.946, -5.124, 22.005]]}, "structure_relaxed_in_r2scan": {"lattice_angstrom": [[-9.0, 0.0, 0.0], [-4.5, -9.002, 0.0], [-0.008, -0.934, 40.784]], "species": ["Ta", "Ta", "Ta", "Ta", "Ta", "Ta", "Ni", "Ni", "Ni", "Ni", "Ta", "Ta", "Ta", "Ta", "Ta", "Ta", "Ta", "Ta", "Ni", "Ni", "Se", "Se", "Se", "Te", "Se", "Cd", "Cd", "Cd", "Cd", "Te", "Te", "Te", "Te", "Cd", "Cd", "Cd", "Cd", "Se", "Se", "Se", "Se", "Cd", "Cd", "Cd", "Cd", "Te", "Te", "Te", "Te", "Cd", "Cd", "Cd", "Cd", "Se", "Se", "Se", "Se", "Cd", "Cd", "Cd", "Cd", "Te", "Te", "Te", "Te", "Cd", "Cd", "Cd", "Cd", "Se", "Se", "Se", "Se", "Cd", "Cd", "Cd", "Cd", "Te", "Te", "Te", "Te", "Cd", "Cd", "Cd", "Cd", "Se", "Se", "Se", "Se", "Se", "Ni", "Ni", "Ta", "Ta", "Ta", "Ta", "Ta", "Se", "Ta", "Ta", "Ni", "Ni", "Ni", "Ni", "Ta", "Ta", "Ta", "Ta", "Ta", "Ta", "Ta", "Ta", "Ni", "Ni", "Ni", "Ni", "Ta", "Ta", "Ta", "Ta", "Ta", "Ta", "Ta", "Ta", "Ni", "Ni", "Ni", "Ni", "Ta", "Ta", "Ta", "Ta", "Ta", "Ta", "Ta", "Ta", "Ni", "Ni", "Ni", "Ni", "Ta", "Ta"], "cartesian_positions_angstrom": [[-3.125, -1.052, -18.449], [-9.879, -5.526, -18.43], [-9.122, -0.981, -18.307], [-6.887, -5.482, -18.282], [-3.788, -6.859, -18.008], [-6.061, -2.368, -17.995], [-8.357, -7.668, -17.765], [-1.587, -3.116, -17.76], [-10.531, -7.279, -16.523], [-3.787, -2.778, -16.553], [-5.993, -7.88, -16.453], [-8.289, -3.421, -16.352], [-5.239, -4.864, -16.167], [-7.521, -0.39, -16.12], [-11.295, -4.933, -16.027], [-4.52, -0.478, -15.999], [-8.298, -6.171, -15.827], [-1.565, -1.588, -15.802], [-3.776, -6.854, -15.377], [-6.049, -2.545, -15.361], [-4.688, -8.791, -14.278], [-6.886, -4.522, -14.175], [-9.968, -3.513, -14.184], [-7.624, -8.18, -14.009], [-6.172, -0.712, -13.915], [-3.815, -3.152, -13.919], [-10.722, -6.695, -13.672], [-6.844, -2.42, -11.827], [-6.814, -6.651, -11.574], [-4.192, -6.759, -11.025], [-4.191, -2.405, -11.078], [-9.365, -2.203, -10.91], [-9.456, -6.651, -10.921], [-4.505, -0.028, -9.366], [-13.467, -8.986, -9.245], [-4.46, -4.588, -9.253], [-9.064, -4.357, -9.175], [-2.286, -4.5, -7.715], [-6.747, -4.508, -7.835], [-6.703, -0.021, -7.808], [-2.287, 0.018, -7.836], [-11.251, -6.751, -6.324], [-6.75, -6.751, -6.324], [-6.75, -2.25, -6.324], [-2.25, -2.25, -6.324], [-9.0, -6.751, -4.631], [-4.5, -6.751, -4.631], [-4.5, -2.25, -4.631], [-9.0, -2.25, -4.631], [-9.0, -4.501, -2.94], [-4.5, -4.501, -2.94], [-4.5, 0.0, -2.94], [0.0, 0.0, -2.94], [-2.25, -4.501, -1.47], [-6.75, -4.501, -1.47], [-6.75, 0.0, -1.47], [-2.25, 0.0, -1.47], [-11.251, -6.751, 0.0], [-6.75, -6.751, 0.0], [-6.75, -2.25, 0.0], [-2.25, -2.25, 0.0], [-9.0, -6.751, 1.693], [-4.5, -6.751, 1.693], [-4.5, -2.25, 1.693], [-9.0, -2.25, 1.693], [-9.0, -4.501, 3.384], [-4.5, -4.501, 3.384], [-4.5, 0.0, 3.384], [0.0, 0.0, 3.384], [-2.25, -4.501, 4.854], [-6.75, -4.501, 4.854], [-6.75, 0.0, 4.854], [-2.25, 0.0, 4.854], [-11.251, -6.751, 6.324], [-6.75, -6.751, 6.324], [-6.75, -2.25, 6.324], [-2.25, -2.25, 6.324], [-9.017, -6.495, 8.0], [-4.482, -6.495, 7.991], [-4.471, -1.915, 8.108], [-9.016, -2.651, 7.952], [-13.48, -9.065, 8.778], [-8.653, -8.534, 9.923], [-10.408, -4.171, 10.108], [-4.194, -2.562, 10.813], [-1.416, -0.867, 11.094], [-7.143, -1.534, 11.121], [-7.934, -5.203, 11.187], [-10.874, -7.096, 11.282], [-5.0, -5.306, 11.246], [-2.024, -2.806, 12.275], [-8.71, -7.201, 12.277], [-6.548, -3.46, 12.716], [-5.762, -0.164, 12.909], [-3.48, -4.625, 13.094], [-9.527, -4.671, 13.081], [-2.914, -0.301, 13.108], [-4.465, -7.992, 13.176], [-8.835, -1.597, 13.244], [-6.532, -6.185, 13.34], [-4.307, -2.315, 13.526], [-10.999, -6.707, 13.555], [-6.496, -1.904, 14.686], [-4.204, -6.394, 14.801], [-1.938, -2.666, 14.951], [-8.748, -7.209, 14.938], [-7.962, -4.052, 15.236], [-5.843, -8.608, 15.349], [-4.986, -3.992, 15.443], [-11.634, -8.488, 15.404], [-4.212, -0.858, 15.709], [-10.918, -5.342, 15.757], [-8.661, -1.59, 15.858], [-6.44, -6.134, 15.894], [-1.877, -1.259, 17.121], [-8.615, -5.738, 17.096], [-6.373, -2.009, 17.317], [-4.141, -6.506, 17.348], [-10.083, -7.84, 17.645], [-3.35, -3.347, 17.639], [-9.318, -3.294, 17.741], [-7.095, -7.787, 17.795], [-8.587, -0.178, 18.05], [-6.345, -4.671, 18.069], [-4.063, -0.925, 18.298], [-10.812, -5.43, 18.304], [-6.262, -0.545, 19.462], [-4.008, -5.039, 19.458], [-1.737, -1.315, 19.685], [-8.485, -5.8, 19.686], [-5.482, -7.164, 20.011], [-7.739, -2.671, 19.98], [-4.748, -2.627, 20.129], [-11.483, -7.131, 20.137], [-8.461, -8.472, 20.428], [-10.687, -3.972, 20.426], [-8.454, -0.242, 20.635], [-6.21, -4.744, 20.655], [-1.66, 0.148, 21.817], [-8.393, -4.349, 21.861], [-6.122, -0.627, 22.06], [-3.868, -5.133, 22.027]]}}], "notes_on_the_results": {"notes": ["in cells 1 and 2 the two interfaces together are rich in the semiconductor's anions, as the search could choose among a face's endings and add atoms; a real contact with fewer to draw on could have another barrier", "at electron barriers under 0.14 eV the Fermi level is inside r²SCAN's own conduction band, whose electrons may hold the barrier up", "the search could add or remove atoms at the chemical potentials given, as if from a reservoir, and the interface energy includes what that gained; had the two crystals been their only source, with pure elements left over or the alloy's proportions shifted, the same cells would give 0.97 J/m², or less if those elements reacted in turn", "along (001) this ordered alloy is a stack of pure planes, and the search tried only three of each face's four endings, so which parent compound's layer meets the contact, and a surplus of up to a plane, may come from that limit or from only a slight preference"]}, "run_times": ["structure search with the learned potential PET-MAD, 2 runs (71 to 142 atoms): 280 to 478 s each on 16 vCPUs (Intel Xeon).", "r²SCAN relaxation in our DFT code, 2 runs (71 to 142 atoms): 83 to 315 s each on 16 vCPUs (AMD EPYC, Intel Xeon).", "r²SCAN single point in our DFT code (71 atoms): 253 s on 16 vCPUs (AMD EPYC).", "r²SCAN single point in our DFT code (142 atoms): 473 s on 60 vCPUs (Intel Xeon)."]}